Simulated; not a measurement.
{"formula": "NiS", "space_group": "R3m", "property": "a calculation that gave no result", "of": "relaxed structure and ground state", "method": {"name": "r²SCAN", "program": "ABINIT 10.8.3", "in_general": "The crystal is relaxed with density functional theory in ABINIT, a plane-wave PAW code, using r²SCAN, a meta-GGA functional, with spin. DFT starts from a learned potential's guess (PET-MAD or PET-OMat) where that lies near the starting structure, and from the starting structure too where the guess goes far. A few collinear magnetic orders are tried wherever a moment survives, and the relaxation keeps the starting symmetry unless such an order lowers it. All this is at 0 K, for perfectly ordered crystals, without zero-point energy, spin–orbit coupling, a Hubbard U or long-range dispersion forces. ABINIT's PAW files are the JTH set, which was made with PBE."}, "notes": ["Its times may leave out other runs that it had begun."], "structure": {"relaxed_in": null, "starting_structure": "a measured one from the Crystallography Open Database", "before_relaxation": {"space_group": "R3m", "cell": {"a": 9.607, "c": 3.143}, "sites": [["Ni", "9b", 0.0877, 0.9123, 0], ["S", "9b", 0.2211, 0.7789, 0.1421]]}}, "notes_on_the_results": {"notes": ["The electrons settled in another state when the bands were calculated."]}, "run_times": {"this_calculation": ["ABINIT, r²SCAN single point, 14 runs: from 2.7 min (6 atoms, 56 k-points, spin-polarised, light settings) to 3.5 h (12 atoms, 448 k-points, spin-polarised) on 16 vCPUs, summing to 10 h.", "The learned potential PET-OMat, finite-difference Hessian to precondition DFT's relaxation, 5 runs: from 9 s (12 atoms) to 13 s (6 atoms) on 4 vCPUs (AMD EPYC), summing to 55 s.", "ABINIT, r²SCAN relaxation, 5 runs: from 6.4 min (6 atoms, 250 k-points, 4 steps) to 99 min (12 atoms, 448 k-points, spin-polarised, 2 steps) on 16 vCPUs, summing to 3.3 h.", "ABINIT, r²SCAN single point with band energies, 2 runs (12 atoms, 448 k-points, bands at 226 k-points, spin-polarised): 89 to 97 min each on 16 vCPUs (Intel Xeon).", "Together these used 262 vCPU-hours."]}}